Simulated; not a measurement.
{"formula": "Cs3Cu5O4", "space_group": "P2_1/c", "property": "refractive index and optical absorption", "method": {"name": "r²SCAN by independent particles, moved to HSE06's gap, without excitons, local fields, phonons or spin–orbit coupling", "program": "dft", "known_error": "In our tests on 54 crystals with direct gaps over 1.2 eV, it missed the refractive index measured below the gap by 3% on average, while Abbe numbers were about a quarter too high, and absorption near the edge was often only half the measured."}, "notes": ["The onsets share the error of HSE06's gap. In our tests on 80 compounds of Cu or Ag, HSE06 missed the measured gap by 0.35 eV on average, and was usually too narrow.", "The remaining notes are on the crystal's structure and ground state.", "r²SCAN puts Cu's and Ag's filled d levels too high, so such a compound's gap is typically 0.8 to 1.5 eV too narrow, and can close."], "structure": {"cell": {"a": 10.338, "b": 7.524, "c": 14.801, "beta": 106.24}, "sites": [["Cs", "4e", 0.1037, 0.1704, 0.0932], ["Cs", "4e", 0.2764, 0.7011, 0.0817], ["Cs", "4e", 0.3209, 0.0899, 0.8917], ["Cu", "4e", 0.0665, 0.074, 0.3711], ["Cu", "4e", 0.0643, 0.68, 0.74], ["Cu", "4e", 0.2941, 0.5662, 0.8562], ["Cu", "4e", 0.4295, 0.0445, 0.2329], ["Cu", "4e", 0.4716, 0.2057, 0.6276], ["O", "4e", 0.0044, 0.2072, 0.8852], ["O", "4e", 0.1339, 0.6518, 0.8676], ["O", "4e", 0.3995, 0.0742, 0.1074], ["O", "4e", 0.4597, 0.021, 0.3596]], "relaxed_in": "r²SCAN", "starting_structure": "a measured one from the Crystallography Open Database"}, "values": {"refractive_index_at_long_wavelengths": 1.94, "electronic_permittivity": 3.77, "refractive_index_at_589_nm": 2.03, "refractive_index_at_589_nm_by_polarisation": {"perpendicular to the ab plane": 2.01, "along b": 2.04, "along a": 2.05}, "birefringence_at_long_wavelengths": 0.028, "birefringence_at_589_nm": 0.036, "abbe_number": 13, "onset_of_direct_absorption_at_1_per_μm_eV": 3.32, "onset_above_band_gap_eV": 0.22, "onset_of_direct_absorption_at_10_per_μm_eV": 3.63, "direct_absorption_at_589_nm_per_μm": 0, "efficiency_of_an_ideal_solar_cell_0.5_μm_thick_by_direct_absorption_percent": 2.1}, "ground_state": {"method": "r²SCAN", "program": "dft", "energy_above_hull_meV_per_atom": 0, "magnetic_order": "none"}, "notes_on_the_results": {"notes": ["Every transition is moved up by 1.13 eV, which makes the least direct gap 3.11 eV, as in HSE06. That is also its band gap, to within 0.02 eV.", "The transition across r²SCAN's least direct gap, at Γ, is forbidden or nearly so: its Kane energy 2|p|²/m is under 0.01 eV. The first transition at that point whose mean Kane energy is 1 eV or more lies 1.05 eV higher.", "Some polarisation reaches 1 per μm at 3.30 eV, and at 3.50 eV all of them do, a spread of 0.20 eV. The first polarisation lies along b and the last nearly perpendicular to the ab plane, 90° apart.", "Up to 10 eV, the mean ε₂, smoothed by 0.1 eV, has peaks of 3.9 at 4.6 eV and 2.4 at 8.2 eV.", "Sunlight (AM1.5G) offers 1.3 mA/cm² above the band gap of 3.10 eV, of which a film 500 nm thick on a mirror, with no reflection at its front, absorbs 0.8. With only the radiative loss of a perfect absorber with that gap, a film's efficiency would be 2.1%."]}, "run_times": {"this_property": ["HSE06 single point with band energies (48 atoms, 9 k-points, bands at 1 k-point): 55 s on 32 vCPUs (Intel Xeon).", "r²SCAN single point with independent-particle optics (48 atoms, 18 k-points, 496 bands, k·p interpolation between the k-points): 73 s on 16 vCPUs (AMD EPYC).", "r²SCAN single point with independent-particle optics (48 atoms, 18 k-points, 1 k-point for the optics, 80 empty bands): 1.9 min on 16 vCPUs (Intel Xeon).", "Together these used 79 vCPU-minutes."]}}